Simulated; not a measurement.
{"material": "amorphous SiO₂", "defect": "Zr in place of Si", "method": "These results are calculated by density functional theory, in the hybrid HSE06 unless a key names another functional. The film is modelled by 6 periodic cells, with no surface, which were chosen from 12 for a low energy, a wide gap and few dangling bonds. First the learned potential PET-MAD-S 1.6 quenched them from the melt at about 80 K/ps, with springs to keep hot anions from pairing. r²SCAN then aged each by keeping whichever of over 100 local disturbances lowered it, and r²SCAN+rVV10 relaxed it to zero stress. Plain r²SCAN then relaxed its atoms once more. Each site is a random Si atom of a cell. The film only relaxes about the defect, and isn't melted or annealed with it, so an impurity that was there during growth may be bonded otherwise. Our plane-wave PAW DFT code relaxed each charge at fixed volume and spin, first in r²SCAN (500 eV) from distorted starts and from the neighbouring charges' structures, and then in HSE06 (450 eV) from the best of those, at the k-point (¼, ¼, ¼), with Γ too for the band edges. Spin–orbit coupling and zero-point motion are left out. Charged cells have Kumagai and Oba's correction, and vertical levels that of Gake et al., both in our own code, with the film's dielectric constants from perturbation theory in r²SCAN, at Γ in one to three of its cells.", "known_error": "In our tests, mostly on vacancies, H and main-group guests in oxides and nitrides, a site's thermodynamic level in HSE06 moved by 0.05 eV in VASP at the same structures (root mean square), by 0.2 in a cell four times as large, and by 0.2 with 60% more starts, which moved a mean of six sites by 0.1. Most hardly moved, and a few by 1 eV or more. Those starts moved HSE06's vertical levels by 0.4 eV, and formation energies in both HSE06 and r²SCAN by 0.2, apart from two sites in Si₃N₄. Where we compared them, HSE06's gaps of such cells lay from about 1.5 eV under measured ones (SiO₂ and AlN) to about 1 over (Nb₂O₅), so whether a level near an edge is in a real film's gap isn't settled.", "check_against_measurements": "In HSE06, eleven vertical levels in amorphous oxides were 0.9 eV from measured absorption, photoemission and detrapping energies (root mean square), which misses our bar of 0.6, though an absorption also has the attraction that these leave out. The error in a change was 1.2 eV, against 2.1 for predicting none. HSE06's thermodynamic levels in two silicate glasses failed against redox potentials in melts: under 80% of pairs were in order, and changes were worse than predicting none. A melt compensates each charge and these cells don't, and the errors follow the defect's charge, by about 1 eV for each unit.", "warnings": ["Some of these results are doubtful; see the notes after them."], "definitions": "A level is the Fermi level at which two relaxed charges are equal in energy, whatever barrier lies between them. A vertical level keeps the atoms of its first charge, and has no attraction between electron and hole. Each method's edges are its own highest filled and lowest empty levels of the same cell with nothing added. They can be tail states, and they and the film's own traps can lie on the miscoordinated atoms that a fast quench leaves. U is the level at which a charge gains an electron less that at which it loses one. It is given only at sites where every carrier is on or beside the defect, and the spin on the Zr changes in both steps with no bond between anions made or broken, so its mean needn't be the difference of the mean levels. A carrier counts as spread if under about half of it lies in a sphere of 15 atoms' volume. So small a cell can't hold a shallow, hydrogen-like state. A state with no unpaired electron is spin-restricted. Each method has its own state of each charge, which is the lowest that it found, except that one with a spread carrier has to be 0.7 eV lower to count, and one with a carrier trapped elsewhere 0.5 eV. Charges that weren't tried can be lower, as the film itself can trap further carriers. A bond is any contact within 0.45 Å of the covalent radii's sum that no third atom bridges at over 80°. Formation energies have the Fermi level at the method's own valence edge, and exchange atoms with ω-Zr and Si. They leave out what the glass itself gained, where undoing the defect shows a gain. If the Zr held all the change, its formal valence would be the charge plus 4. An atom's spin or share is that in its Voronoi cell.", "charges_tried": ["+1", "0", "−1"], "site": "4 of 6", "place_angstrom": [7.63, 7.13, 5.74], "bonds_of_the_Si_that_was_there_in_r2scan": "O at 1.60, O at 1.61, O at 1.62, O at 1.64 Å", "the_host_cells_atoms_by_number_of_bonds_in_r2scan": {"O": {"2": 72}, "Si": {"4": 36}}, "structure_before_relaxing_made_from_the_r2scan_host": {"lattice_angstrom": [[11.41, 0.223, 0.147], [0.223, 12.046, -0.093], [0.147, -0.094, 12.041]], "positions_angstrom": {"O1": [6.45, 6.72, 9.76], "O2": [2.23, 5.91, 9.3], "O3": [4.02, 2.93, 5.45], "O4": [10.4, 8.56, 7.47], "O5": [5.74, 7.65, 3.22], "O6": [7.11, 5.96, 4.76], "O7": [0.32, 7.21, 5.34], "O8": [8.82, 6.35, 10.98], "O9": [1.37, 2.46, 5.57], "O10": [2.19, 7.84, 0.59], "O11": [10.82, 7.59, 9.81], "O12": [8.54, 3.82, 3.38], "O13": [9.56, 9.75, 0.67], "O14": [0.62, 6.13, 2.06], "O15": [2.11, 3.49, 10.1], "O16": [2.99, 0.72, 0.73], "O17": [9.32, 1.79, 11.4], "O18": [7.53, 3.39, 10.34], "O19": [2.1, 5.39, -0.1], "O20": [8.38, 8.29, 9.2], "O21": [4.98, 0.57, 4.84], "O22": [0.73, 9.84, 1.33], "O23": [10.17, 10.09, 9.67], "O24": [11.16, 5.97, 7.54], "O25": [3.62, 11.52, 2.97], "O26": [10.0, 3.88, 6.52], "O27": [7.49, 8.54, 4.92], "O28": [10.43, 8.42, 2.69], "O29": [8.2, 3.86, 0.78], "O30": [3.13, 5.92, 2.19], "O31": [2.86, -0.24, 10.22], "O32": [2.95, 11.1, 7.57], "O33": [11.42, 5.29, 10.76], "O34": [10.65, 7.32, 0.34], "O35": [8.27, 2.16, 5.46], "O36": [7.47, 8.48, 11.68], "O37": [3.11, 10.21, 0.08], "O38": [9.35, 5.94, 2.15], "O39": [6.85, 1.59, 12.06], "O40": [8.44, 2.44, 8.03], "O41": [0.8, 11.22, 8.96], "O42": [5.89, 10.27, 3.75], "O43": [2.76, 7.3, 4.4], "O44": [5.35, 11.64, 11.32], "O45": [9.19, 6.81, 5.99], "O46": [11.1, 11.71, 11.49], "O47": [2.26, 4.69, 4.49], "O48": [6.73, 4.58, 8.16], "O49": [2.59, 4.38, 7.09], "O50": [1.54, 11.88, 5.49], "O51": [7.61, 9.15, 2.22], "O52": [5.39, 0.44, 1.81], "O53": [3.8, 2.08, 2.99], "O54": [6.28, 2.6, 3.87], "O55": [11.81, 1.99, 10.95], "O56": [10.29, 11.2, 2.79], "O57": [11.46, 3.49, 8.66], "O58": [3.84, 10.42, 5.31], "O59": [6.74, 5.4, 2.25], "O60": [1.11, 9.35, 10.81], "O61": [11.14, 1.33, 4.03], "O62": [2.44, 7.03, 6.97], "O63": [10.72, 1.42, 1.46], "O64": [1.68, 9.3, 5.96], "O65": [4.7, 5.42, 4.09], "O66": [1.8, 1.4, 8.53], "O67": [9.22, 4.8, 8.84], "O68": [4.54, 5.96, 8.07], "O69": [8.6, 1.27, 3.06], "O70": [7.46, 11.13, 0.4], "O71": [6.77, 7.05, 7.12], "O72": [10.57, 1.37, 6.57], "Si73": [7.89, 2.45, 3.93], "Si74": [8.23, 4.77, 2.11], "Si75": [3.82, 0.72, 2.11], "Si76": [6.12, 0.23, 0.39], "Si77": [1.97, 6.35, 1.17], "Si78": [8.0, 2.65, 11.69], "Si79": [2.95, 5.78, 7.85], "Si80": [3.76, 11.54, 11.54], "Si81": [0.41, 1.15, 5.37], "Si82": [2.25, 11.88, 8.77], "Si83": [7.95, 3.77, 8.85], "Si84": [1.83, 7.72, 5.65], "Si85": [2.46, 10.69, 6.08], "Si86": [10.61, 7.2, 6.61], "Si87": [1.05, 2.46, 9.49], "Si88": [10.56, 6.99, 1.92], "Si89": [4.66, 11.19, 4.19], "Si90": [10.52, 4.55, 7.9], "Si91": [2.54, 3.59, 5.66], "Si92": [7.95, 9.63, 0.71], "Si93": [9.93, 8.66, 9.0], "Si94": [10.43, 6.55, 10.97], "Si95": [10.15, 0.79, 2.86], "Si96": [11.5, 10.68, 10.33], "Si97": [10.6, 9.87, 1.92], "Si98": [6.05, 6.09, 3.54], "Si99": [10.74, 1.23, 11.89], "Si100": [1.75, 9.32, 0.18], "Si101": [3.17, 5.84, 3.8], "Si102": [6.7, 8.92, 3.54], "Si103": [7.73, 7.46, 10.43], "Si104": [1.66, 4.98, 10.49], "Si105": [4.8, 2.09, 4.31], "Si106": [9.32, 2.41, 6.65], "Si107": [6.13, 6.09, 8.27], "Zr108": [7.63, 7.13, 5.74]}}, "gap_in_hse06_ev": 7.47, "gap_in_r2scan_ev": 6.37, "levels": [{"charges": "+1/0", "above_valence_edge_in_hse06_ev": 0.32, "below_conduction_edge_in_hse06_ev": 7.15, "above_valence_edge_in_r2scan_ev": -0.35, "notes_on_hse06": ["Here the spin changes on the atoms beside the Zr, and hardly on the Zr itself."]}, {"charges": "0/−1", "above_valence_edge_in_hse06_ev": 7.24, "below_conduction_edge_in_hse06_ev": 0.23, "above_valence_edge_in_r2scan_ev": 6.28}], "vertical_levels": [{"from_charge": "+1", "to_charge": "0", "above_valence_edge_in_hse06_ev": 2.28, "below_conduction_edge_in_hse06_ev": 5.19}, {"from_charge": "−1", "to_charge": "0", "above_valence_edge_in_hse06_ev": 5.77, "below_conduction_edge_in_hse06_ev": 1.7}], "states_in_hse06": [{"charge": "+1", "unpaired_electrons": 1, "carriers": "on or beside the defect", "lowest_of_the_charges_tried_at_fermi_levels": "below 0.32 eV", "formation_energy_in_r2scan_ev": -0.53, "correction_included_in_hse06_ev": 0.57, "bonds_of_the_added_Zr": "O at 1.93, O at 1.95, O at 1.97, O at 2.15, O at 2.32 Å", "atoms_with_most_spin": [{"atom": "O6", "spin": 0.82, "from_the_added_atom_angstrom": 2.2, "bonds": "Si at 1.69, Zr at 2.15 Å"}, {"atom": "O71", "spin": 0.1, "from_the_added_atom_angstrom": 2.0, "bonds": "Si at 1.63, Zr at 1.95 Å"}], "other_minima": [{"uncorrected_energy_over_this_in_hse06_ev": 0.54, "unpaired_electrons": 1}], "unpaired_electrons_tried_in_either_method": [1], "starts": {"HSE06": 3, "r²SCAN": 9}, "largest_force_ev_per_angstrom": 0.039, "relaxed_positions_of_atoms_that_moved_over_0.15_angstrom": {"O1": [6.39, 6.61, 9.94], "O2": [2.03, 5.83, 9.33], "O4": [9.93, 8.17, 7.31], "O5": [5.76, 7.77, 3.38], "O6": [7.04, 6.09, 5.04], "O7": [0.5, 7.3, 5.42], "O11": [10.76, 7.43, 9.72], "O17": [9.32, 1.81, 11.57], "O18": [7.68, 3.45, 10.4], "O23": [10.28, 9.94, 9.36], "O24": [11.28, 5.85, 7.46], "O25": [3.55, 11.68, 2.95], "O27": [7.56, 8.91, 4.86], "O29": [8.06, 3.86, 0.9], "O32": [3.13, 11.24, 7.55], "O33": [11.38, 5.22, 10.92], "O38": [9.48, 5.86, 2.12], "O41": [0.91, 11.13, 8.86], "O42": [5.82, 10.42, 3.57], "O43": [2.89, 7.35, 4.51], "O45": [9.44, 6.52, 5.58], "O46": [10.93, 11.63, 11.24], "O59": [6.92, 5.58, 2.48], "O62": [2.58, 6.96, 7.07], "O63": [10.79, 1.16, 1.44], "O64": [1.85, 9.29, 6.19], "O68": [4.42, 5.68, 8.39], "O71": [6.48, 6.97, 7.34], "Si79": [2.87, 5.66, 7.96], "Si84": [2.01, 7.75, 5.8], "Si86": [10.72, 6.94, 6.43], "Si93": [9.86, 8.48, 8.94], "Si96": [11.52, 10.6, 10.17], "Si98": [6.06, 6.23, 3.66], "Si102": [6.69, 9.1, 3.49], "Si107": [5.98, 5.93, 8.5], "Zr108": [7.95, 7.63, 6.24]}}, {"charge": "0", "unpaired_electrons": 0, "lowest_of_the_charges_tried_at_fermi_levels": "above 0.32 eV and below 7.24 eV", "formation_energy_in_r2scan_ev": -0.88, "bonds_of_the_added_Zr": "O at 1.90, O at 1.94, O at 1.96, O at 1.96 Å", "other_minima": [{"uncorrected_energy_over_this_in_hse06_ev": 0.07, "unpaired_electrons": 0}], "unpaired_electrons_tried_in_either_method": [0], "starts": {"HSE06": 2, "r²SCAN": 8}, "largest_force_ev_per_angstrom": 0.035, "relaxed_positions_of_atoms_that_moved_over_0.15_angstrom": {"O1": [6.4, 6.68, 9.92], "O2": [1.97, 5.8, 9.3], "O5": [5.68, 7.6, 2.98], "O6": [7.12, 6.07, 4.59], "O7": [0.56, 7.24, 5.38], "O15": [2.02, 3.43, 10.23], "O16": [2.91, 0.89, 0.64], "O17": [9.17, 1.51, 11.51], "O18": [7.71, 3.39, 10.37], "O20": [8.41, 8.14, 9.07], "O21": [5.04, 0.57, 4.6], "O25": [3.35, 11.81, 2.94], "O27": [7.18, 8.94, 4.68], "O29": [8.32, 3.75, 0.79], "O32": [3.04, 11.23, 7.55], "O33": [11.33, 5.22, 10.94], "O36": [7.52, 8.64, 11.49], "O37": [3.03, 10.33, 0.15], "O39": [6.69, 1.7, 12.03], "O41": [0.82, 11.05, 8.86], "O42": [5.41, 10.22, 3.22], "O43": [2.99, 7.26, 4.49], "O45": [9.42, 6.87, 5.89], "O51": [7.46, 9.24, 2.02], "O52": [5.25, 0.47, 1.74], "O53": [3.86, 2.28, 2.9], "O55": [11.61, 2.03, 10.96], "O58": [3.84, 10.56, 5.22], "O59": [6.79, 5.35, 2.11], "O62": [2.64, 6.91, 7.05], "O64": [1.94, 9.23, 6.13], "O65": [4.78, 5.32, 3.96], "O66": [1.64, 1.38, 8.57], "O68": [4.39, 5.62, 8.52], "O70": [7.39, 11.26, 0.28], "O71": [6.32, 6.99, 7.32], "Si75": [3.71, 0.92, 2.04], "Si76": [6.01, 0.31, 0.33], "Si79": [2.88, 5.62, 7.98], "Si84": [2.07, 7.68, 5.76], "Si86": [10.8, 7.2, 6.58], "Si89": [4.5, 11.29, 3.97], "Si92": [7.91, 9.76, 0.58], "Si98": [6.08, 6.08, 3.37], "Si102": [6.44, 9.01, 3.25], "Si104": [1.55, 4.93, 10.58], "Si107": [5.95, 5.97, 8.5], "Zr108": [7.56, 7.41, 5.86]}}, {"charge": "−1", "unpaired_electrons": 1, "carriers": "on or beside the defect", "lowest_of_the_charges_tried_at_fermi_levels": "above 7.24 eV", "formation_energy_in_r2scan_ev": 5.4, "correction_included_in_hse06_ev": 0.28, "bonds_of_the_added_Zr": "O at 2.01, O at 2.02, O at 2.02, O at 2.03 Å", "atoms_with_most_spin": [{"atom": "Zr108", "spin": 0.69}], "unpaired_electrons_tried_in_either_method": [1], "starts": {"HSE06": 1, "r²SCAN": 8}, "largest_force_ev_per_angstrom": 0.032, "relaxed_positions_of_atoms_that_moved_over_0.15_angstrom": {"O1": [6.39, 6.66, 10.01], "O2": [1.98, 5.79, 9.31], "O5": [5.59, 7.64, 2.64], "O6": [7.41, 6.45, 4.14], "O7": [0.47, 7.22, 5.39], "O13": [9.49, 9.9, 0.71], "O15": [2.02, 3.42, 10.26], "O16": [2.9, 0.96, 0.54], "O17": [9.16, 1.47, 11.49], "O18": [7.7, 3.37, 10.37], "O21": [4.96, 0.5, 4.49], "O25": [3.2, 11.93, 2.86], "O27": [6.64, 9.04, 4.7], "O29": [8.37, 3.72, 0.79], "O32": [3.02, 11.25, 7.47], "O33": [11.34, 5.22, 10.98], "O37": [3.0, 10.37, 0.16], "O38": [9.43, 5.88, 2.04], "O39": [6.69, 1.71, 12.04], "O41": [0.84, 11.03, 8.84], "O42": [5.11, 10.2, 2.94], "O43": [2.93, 7.28, 4.5], "O44": [5.25, 11.72, 11.23], "O46": [11.24, 11.65, 11.41], "O47": [2.47, 4.68, 4.55], "O48": [6.7, 4.59, 8.31], "O49": [2.63, 4.24, 7.14], "O50": [1.39, 11.79, 5.51], "O51": [7.43, 9.4, 2.15], "O52": [5.18, 0.51, 1.7], "O53": [3.84, 2.33, 2.86], "O55": [11.6, 2.03, 10.95], "O58": [3.7, 10.54, 5.08], "O59": [6.75, 5.32, 1.97], "O62": [2.59, 6.9, 7.04], "O64": [1.86, 9.22, 6.14], "O65": [4.92, 5.51, 3.99], "O66": [1.65, 1.38, 8.58], "O68": [4.4, 5.68, 8.53], "O70": [7.37, 11.27, 0.29], "O71": [6.34, 7.1, 7.42], "Si75": [3.65, 0.99, 1.97], "Si76": [5.99, 0.32, 0.32], "Si79": [2.89, 5.63, 7.98], "Si84": [1.98, 7.66, 5.76], "Si89": [4.34, 11.28, 3.83], "Si92": [7.87, 9.78, 0.66], "Si98": [6.16, 6.23, 3.2], "Si101": [3.35, 5.85, 3.84], "Si102": [6.21, 9.05, 3.17], "Si104": [1.56, 4.93, 10.6], "Si107": [5.96, 6.04, 8.54], "Zr108": [7.46, 7.57, 5.82]}}], "notes_on_the_results": {"warnings": ["HSE06 often shares a hole between two O in silica, as at five of our six sites of Al there, where spin resonance finds it on one."]}}